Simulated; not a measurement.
{"formula": "CoV2C12O6N4H10", "space_group": "P-1", "property": "a calculation that gave no result", "of": {"calculation": "an absorption spectrum", "settings": {"gap": "HSE06", "wavelength": 589, "thickness": 500}}, "method": {"name": "an absorption spectrum, for the crystal as relaxed in r²SCAN+rVV10", "program": "dft"}, "notes": ["The remaining notes are on the crystal's structure and ground state.", "Without a U, the gap in r²SCAN+rVV10 of a compound with moments on an open d shell can be several times too narrow.", "r²SCAN+rVV10 can choose the wrong magnetic order, or give one to a crystal that really has none."], "caution": "The crystal's structure or ground state is in some doubt; see the notes after the results.", "structure": {"cell": {"a": 7.789, "b": 8.604, "c": 11.494, "alpha": 105.84, "beta": 95.76, "gamma": 101.51}, "sites": [["Co", "2i", 0.117, 0.3316, 0.4095], ["V", "2i", 0.2625, 0.7612, 0.472], ["V", "2i", 0.3471, 0.0278, 0.3123], ["C", "2i", 0.0472, 0.5475, 0.7964], ["C", "2i", 0.1517, 0.3419, 0.9486], ["C", "2i", 0.1854, 0.7951, 0.804], ["C", "2i", 0.2115, 0.2575, 0.0256], ["C", "2i", 0.2235, 0.5123, 0.9764], ["C", "2i", 0.2338, 0.2102, 0.6186], ["C", "2i", 0.2662, 0.7616, 0.9016], ["C", "2i", 0.3424, 0.3386, 0.1275], ["C", "2i", 0.3474, 0.597, 0.0818], ["C", "2i", 0.3525, 0.2441, 0.7224], ["C", "2i", 0.3947, 0.4586, 0.6496], ["C", "2i", 0.409, 0.5092, 0.1556], ["O", "2i", 0.0943, 0.7959, 0.5446], ["O", "2i", 0.2017, 0.147, 0.3152], ["O", "2i", 0.246, 0.5578, 0.4248], ["O", "2i", 0.2545, 0.8361, 0.3418], ["O", "2i", 0.4112, 0.9907, 0.1797], ["O", "2i", 0.4658, 0.8583, 0.5717], ["N", "2i", 0.0494, 0.6613, 0.7392], ["N", "2i", 0.1778, 0.6025, 0.8962], ["N", "2i", 0.2615, 0.3448, 0.5738], ["N", "2i", 0.4545, 0.4032, 0.7426], ["H", "2i", 0.0459, 0.5719, 0.2295], ["H", "2i", 0.0542, 0.2746, 0.8672], ["H", "2i", 0.1584, 0.1247, 0.0047], ["H", "2i", 0.1304, 0.0997, 0.5741], ["H", "2i", 0.2166, 0.9044, 0.7746], ["H", "2i", 0.3753, 0.8359, 0.9725], ["H", "2i", 0.3725, 0.1716, 0.783], ["H", "2i", 0.3908, 0.267, 0.1817], ["H", "2i", 0.3941, 0.7304, 0.1062], ["H", "2i", 0.4521, 0.5776, 0.6389]], "relaxed_in": "r²SCAN+rVV10", "starting_structure": "a measured one from the Crystallography Open Database"}, "ground_state": {"method": "r²SCAN+rVV10", "program": "dft", "energy_above_hull_meV_per_atom": 183, "magnetic_order": "antiferromagnetic"}, "notes_on_the_results": {"notes": ["The electrons settled in another state when the spectrum was calculated.", "The remaining notes are on the crystal's structure and ground state.", "Its volume ends 5% smaller than in the measured structure from which it began."]}, "run_times": {"this_calculation": ["r²SCAN+rVV10 single point with independent-particle optics (70 atoms, 60 k-points, 359 bands, k·p interpolation between the k-points, spin-polarised): 7.0 min on 16 vCPUs (AMD EPYC).", "r²SCAN+rVV10 single point with independent-particle optics (70 atoms, 60 k-points, 1 k-point for the optics, 114 empty bands, spin-polarised): 21 min on 16 vCPUs (AMD EPYC).", "Together these used 7.4 vCPU-hours."]}}